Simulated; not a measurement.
{"formula": "AgCd2InS4", "space_group": "I-42m", "property": "thermal expansion", "method": {"name": "the quasi-harmonic approximation to first order (Grüneisen's relation), by finite displacements in r²SCAN+rVV10", "program": "The DFT code for the forces and stresses, with our own scripts for the phonons and their sums", "known_error": "In our test of r²SCAN on 31 insulators without moments, mostly simple and all bonded in three dimensions, the mean coefficient near 300 K was typically 9% from the measured one, and nine in ten were within 20%, while the seven whose axes were compared, all uniaxial, were typically 1 × 10⁻⁶/K off along an axis and 4 at worst, which a crystal that expands more may exceed."}, "notes": ["The phonons are frozen waves at 6 special wavevectors, in supercells of up to 32 atoms, with the crystal pulled and pushed by up to 0.8%.", "The modes and the stiffness are kept as at 0 K, so above 300 K a real crystal's coefficient usually rises further than these do.", "The full quasi-harmonic approximation, which lets the crystal soften as it swells and here, as a simplification, takes each frequency as a straight line in the strain, tends to overshoot in insulators.", "The listed modes are at the volume of 0 K, and their Grüneisen parameters are for pressure from all sides. A single mode's is less sure than a group's, above all at a low frequency.", "Left out are defects, melting and other changes of phase, and any anharmonicity beyond the modes' shift with strain.", "A mean coefficient is over the directions, and at one temperature unless a range is named. The bulk moduli are Reuss's bound. Those at 0 and 300 K are the static lattice's at those temperatures' volumes, so they have only the softening that comes from swelling. The modes are grouped by frequency, and their Grüneisen parameters are weighted by heat capacity. Those, the thermal pressures and any compliances are at the volume of 0 K with zero-point motion, and the mean coefficient is the thermal pressure over three times the modulus there.", "Wavevectors q are in the reciprocal axes of the conventional cell.", "The remaining notes are on the crystal's structure and ground state.", "r²SCAN+rVV10 puts Cu's and Ag's filled d levels too high, so such a compound's gap is typically 0.6 to 1.1 eV too narrow, and can close."], "caution": "Some of these results are doubtful; see the notes after them.", "structure": {"cell": {"a": 5.864, "c": 11.463}, "sites": [["Ag", "2a", 0, 0, 0], ["Cd", "4d", 0, 0.5, 0.25], ["In", "2b", 0, 0, 0.5], ["S", "8i", 0.2444, 0.2444, 0.377]], "relaxed_in": "r²SCAN+rVV10", "starting_structure": "a calculated one from the Alexandria database"}, "values": {"mean_linear_expansion_at_300_K_1e-6_per_K": 3.1, "expansion_by_axis_at_300_K_1e-6_per_K": {"a": 4.6, "b": 4.6, "c": 0.1}, "thermal_pressure_by_axis_at_300_K_MPa_per_K": {"a": 0.61, "b": 0.61, "c": 0.53}, "compliances_at_0_K_per_TPa": {"S11 + S12": 24.5, "S13": -19.4, "S33": 44.7}, "mean_linear_expansion_by_temperature_1e-6_per_K": {"100 K": null, "200 K": 2.1, "300 K": 3.1, "400 K": 3.5, "500 K": 3.7, "700 K": 3.9, "1000 K": 4.0, "1300 K": 4.0}, "mean_linear_expansion_from_300_to_1000_K_1e-6_per_K": 3.8, "fully_quasi_harmonic_expansion_at_300_K_1e-6_per_K": 3.2, "mean_gruneisen_parameter_at_300_K": 0.37, "mean_frequency_by_half_of_the_modes_cm-1": {"lower": 72, "upper": 276}, "gruneisen_parameter_by_half_of_the_modes": {"lower": -0.7, "upper": 1.6}, "part_of_mean_expansion_by_half_of_the_modes_1e-6_per_K": {"lower": -3.1, "upper": 6.2}, "thermal_pressure_at_300_K_MPa_per_K": 0.58, "zero_point_swelling_percent_of_volume": 0.42, "volume_at_300_K_Å3_per_atom": 24.75, "density_at_300_K_g_per_cm3": 4.83, "static_bulk_modulus_GPa": 63, "bulk_modulus_at_0_K_GPa": 62, "bulk_modulus_at_300_K_GPa": 62, "heat_capacity_at_constant_pressure_at_300_K_J_per_K_mol_atoms": 23.1, "specific_heat_at_300_K_J_per_g_K": 0.321, "calculated_wavevectors": [{"at": "q = (0, 0, 1/2)", "percent_of_zone": 12.5, "modes_as_cm-1_and_gruneisen_parameter": [[28, -2.1], [28, -2.1], [40, -3.6], [40, -3.6], [47, 0.3], [54, -1.9], [59, 0.5], [65, -1.2], [65, -1.2], [132, 1.6], [132, 1.6], [133, 1.0], [237, 1.93], [237, 1.93], [238, 1.73], [259, 1.57], [259, 1.76], [259, 1.76], [274, 1.53], [292, 1.44], [310, 1.4], [310, 1.4], [318, 1.13], [334, 1.12]]}, {"at": "q = (1/4, 0, 1/4)", "percent_of_zone": 12.5, "modes_as_cm-1_and_gruneisen_parameter": [[23, -2.2], [31, -1.9], [42, -2.8], [43, -2.3], [54, -0.5], [56, -0.9], [64, 0.6], [73, -0.5], [73, -0.5], [123, 1.6], [126, 1.5], [138, 0.9], [219, 1.96], [235, 1.94], [243, 1.89], [248, 1.77], [261, 1.74], [273, 1.49], [283, 1.45], [290, 1.51], [309, 1.35], [316, 1.16], [317, 1.37], [326, 1.21]]}, {"at": "q = (1/4, 0, 3/4)", "percent_of_zone": 12.5, "modes_as_cm-1_and_gruneisen_parameter": [[32, -2.2], [39, -2.4], [43, -2.5], [49, -1.5], [49, -1.4], [53, -1.6], [62, -1.0], [63, -0.8], [94, 1.0], [121, 1.0], [128, 1.5], [133, 1.5], [222, 2.02], [238, 1.96], [244, 1.88], [248, 1.75], [263, 1.67], [272, 1.63], [273, 1.58], [291, 1.36], [308, 1.37], [313, 1.36], [318, 1.14], [328, 1.17]]}, {"at": "q = (1/2, 0, 0)", "percent_of_zone": 25.0, "modes_as_cm-1_and_gruneisen_parameter": [[35, -2.9], [40, -2.3], [40, -2.0], [46, -2.1], [55, -1.1], [64, 0.0], [68, -0.6], [69, -0.4], [98, 1.5], [119, 1.2], [119, 1.2], [132, 1.2], [220, 2.08], [239, 1.89], [240, 1.94], [245, 1.79], [267, 1.64], [268, 1.62], [282, 1.54], [293, 1.36], [307, 1.35], [316, 1.16], [321, 1.3], [323, 1.28]]}, {"at": "q = (1/2, 1/4, 1/4)", "percent_of_zone": 25.0, "modes_as_cm-1_and_gruneisen_parameter": [[34, -3.3], [38, -2.8], [41, -1.9], [46, -1.2], [49, -1.6], [54, -0.9], [61, -0.5], [70, -0.5], [106, 1.2], [118, 1.3], [123, 1.3], [134, 0.9], [223, 2.06], [234, 1.96], [237, 1.9], [249, 1.82], [260, 1.73], [264, 1.66], [282, 1.51], [292, 1.41], [309, 1.31], [315, 1.25], [319, 1.29], [322, 1.23]]}, {"at": "q = (1/2, 1/2, 1/2)", "percent_of_zone": 12.5, "modes_as_cm-1_and_gruneisen_parameter": [[35, -3.0], [35, -3.0], [38, -3.1], [44, -0.7], [44, -2.0], [55, -1.0], [55, -1.0], [61, -0.9], [115, 1.0], [121, 1.3], [121, 1.3], [136, 0.8], [229, 2.0], [229, 2.0], [233, 1.92], [251, 1.81], [251, 1.83], [260, 1.69], [286, 1.47], [286, 1.47], [313, 1.3], [313, 1.3], [317, 1.3], [321, 1.2]]}]}, "ground_state": {"method": "r²SCAN+rVV10", "program": "dft", "energy_above_hull_meV_per_atom": 5, "magnetic_order": "none"}, "notes_on_the_results": {"notes": ["As a check, a set that samples the zone more coarsely (3 special wavevectors, in supercells of up to 16 atoms) gives a mean coefficient of 2.6 × 10⁻⁶/K and a mean Grüneisen parameter of 0.31, both at 300 K. Along an axis the two sets' coefficients differ by up to 0.8 × 10⁻⁶/K. Both sets were chosen by the learned potentials PET-OMAD and PET-MAD, which give 2.6 and 4.2 × 10⁻⁶/K for the mean coefficient at 300 K, on structures that the potentials relaxed and DFT didn't.", "At 100 K these wavevectors give a mean coefficient of −0.9 × 10⁻⁶/K, which may be far off and isn't counted as a result, since they stand poorly for the lowest modes.", "In the coarser set of wavevectors, the Grüneisen parameters of the groups of modes differ by up to 0.13, and their mean frequencies by up to 1%.", "Modes with a negative Grüneisen parameter, which stiffen as the crystal swells, take 4.9 × 10⁻⁶/K from the mean coefficient, which is 61% of what the rest adds. In the coarser set that share is 68%. They lie at 43 cm⁻¹ on average, with 41% of their kinetic energy on Cd.", "In DFT the crystal has no imaginary mode at the wavevectors that were calculated for these numbers, near the volume that zero-point motion gives it. It is stable throughout the zone in the learned potentials PET-OMAD, PET-MAD and PET-OMat, on structures that the potentials relaxed and DFT didn't.", "A separate calculation of its harmonic spectrum, by frozen waves, found no imaginary mode at its own wavevectors."]}, "run_times": {"this_property": ["The learned potential PET-OMAD, relaxation, and quasi-harmonic phonons in supercells (8-atom unit cell): 2.1 min on 4 vCPUs (AMD EPYC).", "The learned potential PET-MAD, relaxation, and quasi-harmonic phonons in supercells (8-atom unit cell): 2.6 min on 4 vCPUs (AMD EPYC).", "The learned potential PET-OMat, relaxation, and quasi-harmonic phonons in supercells (8-atom unit cell): 1.7 min on 4 vCPUs (AMD EPYC).", "r²SCAN+rVV10 single point, 14 runs (8 atoms, 147 k-points): 12 to 16 s each on 4 vCPUs (AMD EPYC), summing to 3.1 min.", "r²SCAN+rVV10 single point, 348 runs: from 12 s (16 atoms, 64 k-points) to 54 s (32 atoms, 36 k-points) on 16 vCPUs, summing to 2.8 h.", "Together these used 46 vCPU-hours."]}}